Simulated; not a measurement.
{"formula": "PrScO3", "space_group": "Pnma", "property": "relaxed structure and ground state", "method": {"name": "revPBE+D3", "program": "our DFT code", "in_general": "The crystal is relaxed with density functional theory in our DFT code, a plane-wave PAW code, using revPBE+D3, with spin. That is revPBE, a GGA functional, with the D3(BJ) correction for dispersion forces. DFT starts from a learned potential's guess (PET-MAD or PET-OMat) where that lies near the starting structure, and from the starting structure too where the guess goes far. A few collinear magnetic orders are tried wherever a moment survives, and the relaxation keeps the starting symmetry unless such an order lowers it. All this is at 0 K, for perfectly ordered crystals, without zero-point energy, spin–orbit coupling or a Hubbard U.", "caveats": ["Holding 4f in the core can leave false steps in formation energy against La and Lu, which keep it in the valence. We haven't measured them in revPBE+D3. A frozen 4f shell overstates the lanthanides' contraction. In our r²SCAN tests against measured cells, insulators' volumes were typically 2% too large with Pr or Nd and 1 to 2% too small with Dy to Tm, against 0.5% too large with Y, La or Lu.", "Our PAW files hold the 4f electrons of Pr in the core, as those of a trivalent ion, so its 4f moments and levels are left out unless a method treats that shell by name."]}, "notes": ["Pr is calculated as trivalent, with its 4f electrons held in the core, so their moment and levels are left out. Its PAW file is pslibrary's, regenerated by Quantum ESPRESSO 7.5's atomic code with an added f projector that was set by agreement with VASP.", "Holding 4f in the core can leave false steps in formation energy against La and Lu, which keep it in the valence. We haven't measured them in revPBE+D3. A frozen 4f shell overstates the lanthanides' contraction. In our r²SCAN tests against measured cells, insulators' volumes were typically 2% too large with Pr or Nd and 1 to 2% too small with Dy to Tm, against 0.5% too large with Y, La or Lu."], "values": {"volume_Å3_per_atom": 13.13, "density_g_per_cm3": 5.92, "formation_energy_eV_per_atom": -3.463, "band_gap_eV": 4.39, "least_direct_gap_eV": 4.39, "magnetic_order_without_4f_moments": "none"}, "structure": {"cell": {"a": 5.812, "b": 8.051, "c": 5.612}, "sites": [["Pr", "4c", 0.0539, 0.25, 0.4856], ["Sc", "4a", 0, 0, 0], ["O", "4c", 0.4635, 0.25, 0.6046], ["O", "8d", 0.2015, 0.5553, 0.7005]], "relaxed_in": "revPBE+D3", "starting_structure": "a measured one from the Crystallography Open Database", "before_relaxation": {"space_group": "Pnma", "cell": {"a": 5.78, "b": 8.025, "c": 5.608}, "sites": [["Pr", "4c", 0.0507, 0.25, 0.4879], ["Sc", "4a", 0, 0, 0], ["O", "4c", 0.4605, 0.25, 0.6052], ["O", "8d", 0.1992, 0.5555, 0.6977]]}}, "measured": ["Measured at 298 K: a = 5.780 Å, b = 8.025 Å and c = 5.608 Å (Gesing et al., Zeitschrift für Kristallographie - New Crystal Structures 224, 365, 2009; COD 8103032). The relaxed volume is 0.9% larger. In the measured cell, the relaxed fractional coordinates put every atom within 0.03 Å of its measured place."], "notes_on_the_results": {"notes": ["Relaxed PrScO₃: space group Pnma, 20 atoms in the primitive cell, 13.13 Å³ per atom, 5.92 g/cm³", "Neighbours: Pr has 8 O at 2.36 to 2.87 Å [1 more O at 3.35 Å]. Sc has 6 O (2 at 2.10, 2 at 2.11 and 2 at 2.12 Å) [ScO₆ octahedron]. O1 has 2 Sc at 2.11 Å (146° apart) and 2 Pr at 2.36 and 2.47 Å. O2 has 2 Sc at 2.10 and 2.12 Å (147° apart) and 3 Pr (1 at 2.40, 1 at 2.65 and 1 at 2.87 Å). The shortest Pr–Sc distance is 3.28 Å and Pr–Pr 3.93 Å.", "Formation energy: −3.463 eV per atom, from double hcp Pr (space group P6_3/mmc), hcp Sc (space group P6_3/mmc) and O₂ molecules.", "Magnetism: no moments survive from a start with parallel spins. Pr's 4f moment is left out, since its 4f electrons are held in the core.", "Band gap (revPBE+D3): 4.39 eV, direct, at Γ."]}, "run_times": {"this_calculation": ["Our DFT code, revPBE+D3 single point, 2 runs (20 atoms): 21 s (150 k-points) and 31 s (36 k-points, spin-polarised) on 4 vCPUs (Intel Xeon).", "Our DFT code, revPBE+D3 relaxation (20 atoms, 36 k-points, 6 steps): 54 s on 4 vCPUs (Intel Xeon).", "Our DFT code, revPBE+D3 single point with band energies (20 atoms, 36 k-points, bands at 72 k-points): 5 s on 16 vCPUs (AMD EPYC).", "Our DFT code, revPBE+D3 single point with band energies (20 atoms, 36 k-points, bands at 4 k-points): 9 s on 4 vCPUs (Intel Xeon).", "s-dftd3, D3 dispersion energies at several volumes (20 atoms): 1 s on 4 vCPUs (AMD EPYC).", "Together these used 9.1 vCPU-minutes."]}}